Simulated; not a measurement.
{"formula": "AgNiO2", "space_group": "R-3m", "property": "Bader charges", "method": {"name": "r²SCAN+U (U = 2.4 eV on Ni), with Bader's analysis of the density", "program": "our DFT code", "known_error": "In our tests on over 100 crystals, our DFT code's and VASP's mean charges of an element differed by 0.01 e in the median, and by about 0.3 e at most, in perchlorates, where our DFT code's match a calculation with all the electrons."}, "notes": ["A Bader charge is not an oxidation state: in a salt it's usually smaller, and in an alloy it also counts how the atoms share the space.", "Our own script averages the atoms' charges, and gives any maximum of the density on a bond between two like atoms of a non-metal or metalloid to those atoms.", "Electrons between the atoms, as in an electride, count as an atom's unless the density has a maximum there.", "The remaining notes are on the crystal's structure and ground state.", "r²SCAN+U can choose the wrong magnetic order, or give one to a crystal that really has none."], "caution": "The crystal's structure or ground state is in some doubt; see the notes after the results.", "structure": {"cell": {"a": 2.946, "c": 18.313}, "sites": [["Ag", "3a", 0, 0, 0], ["Ni", "3b", 0, 0, 0.5], ["O", "6c", 0, 0, 0.1124]], "relaxed_in": "r²SCAN+U (U = 2.4 eV on Ni)", "starting_structure": "a calculated one from the Materials Project"}, "values": {"mean_charges_e": {"Ag": 0.56, "Ni": 1.43, "O": -1.0}, "mean_basin_volumes_Å3": {"Ag": 17.1, "Ni": 7.7, "O": 10.6}}, "ground_state": {"method": "r²SCAN+U", "program": "our DFT code", "energy_above_hull_meV_per_atom": 0, "magnetic_order": "ferromagnetic", "kind_of_order_is_decided_in_this_method": false}, "notes_on_the_results": {"notes": ["The remaining notes are on the crystal's structure and ground state.", "The crystal's relaxation began in space group C2/m with 4 atoms in the primitive cell, and ended within 0.03 Å of the higher symmetry of space group R-3m.", "A state with opposed spins, which keeps the starting structure's unequal bonds, lies a little higher, and the real crystal may be in it.", "The crystal comes out as a metal with its U, which suits insulators: a U favours moments, and an order of charges or orbitals that would open a gap can be missed."]}, "run_times": {"this_property": ["Our DFT code, r²SCAN+U single point with Bader charges (4 atoms, 5,408 k-points, spin-polarised): 53 s on 16 vCPUs (Intel Xeon)."]}}